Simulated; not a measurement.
{"formula": "LiNb3O8", "space_group": "P2_1/c", "property": "band gap under pressure", "method": {"name": "r²SCAN, from cells of slightly less and more volume with the shape and atoms relaxed, at 0 K", "program": "dft", "known_error": "In our tests of r²SCAN on nine mostly stiff crystals without moments, the gap's dE/d ln V was on average 1.0 eV from the measured one and its dE/dP 7 meV per GPa, though a soft crystal's error per GPa can be many times that."}, "notes": ["The remaining notes are on the crystal's structure and ground state.", "In a wide-gap oxide of Ti, V, Nb, Ta, Mo or W, the gap in r²SCAN is typically 0 to 15% below the measured edge of absorption, by our tests."], "caution": "Some of these results are doubtful; see the notes after them.", "structure": {"cell": {"a": 7.492, "b": 5.025, "c": 15.326, "beta": 107.31}, "sites": [["Li", "4e", 0.2395, 0.2426, 0.0794], ["Nb", "4e", 0.0189, 0.7417, 0.1648], ["Nb", "4e", 0.2516, 0.7453, 0.4257], ["Nb", "4e", 0.4912, 0.2336, 0.3314], ["O", "4e", 0.0003, 0.0626, 0.0986], ["O", "4e", 0.085, 0.584, 0.7838], ["O", "4e", 0.1479, 0.0668, 0.451], ["O", "4e", 0.2364, 0.5975, 0.155], ["O", "4e", 0.2789, 0.0813, 0.8451], ["O", "4e", 0.3527, 0.6032, 0.5395], ["O", "4e", 0.4143, 0.068, 0.2177], ["O", "4e", 0.4612, 0.578, 0.8994]], "relaxed_in": "r²SCAN", "starting_structure": "a measured one from the Crystallography Open Database"}, "values": {"gap_slope_with_pressure_meV_per_GPa": null, "gap_slope_with_log_volume_eV": null, "least_direct_gap_slope_with_log_volume_eV": -0.78, "hydrostatic_bulk_modulus_GPa": 106}, "ground_state": {"method": "r²SCAN", "program": "dft", "energy_above_hull_meV_per_atom": 0, "band_gap_eV": 3.6, "magnetic_order": "none"}, "notes_on_the_results": {"notes": ["With 2% less and more volume (steps of 0.02 in ln V), and the shape and atoms relaxed, the pressure changes by +2.23 and −1.99 GPa, which is a bulk modulus of 106 GPa. Each 1% of volume changes a by 0.36%, b by 0.26% and c by 0.34%, and the angles too.", "The r²SCAN gap changes by +21 meV when squeezed and by −11 meV when stretched. Those make no single slope. The squeezed side alone gives a dE/d ln V of −1.06 eV and the stretched side −0.53, and neither counts as a result.", "The least direct gap changes by +18 meV when squeezed and by −14 meV when stretched, so its dE/d ln V is −0.78 eV and its dE/dP is 7.4 meV per GPa.", "A slope of under 1 eV in the volume is within the method's error, so even its sign is unsure."]}, "run_times": {"this_property": ["r²SCAN relaxation in a fixed cell, 7 runs (48 atoms, 80 k-points): from 57 s (4 steps) to 5.7 min (7 steps) on 16 vCPUs (AMD EPYC), summing to 16 min.", "r²SCAN single point with band energies, 3 runs (48 atoms, 18 k-points, bands at 38 k-points): 17 to 47 s each on 16 vCPUs (AMD EPYC), summing to 81 s.", "Together these used 4.6 vCPU-hours."]}}